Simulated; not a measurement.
{"formula": "Ba4FeRe2O12", "space_group": "C2/m", "property": "refractive index and optical absorption", "method": {"name": "r²SCAN+U by independent particles, moved to HSE06's gap, without excitons, local fields, phonons or spin–orbit coupling", "program": "dft", "known_error": "We have no test on magnets, and in our tests on 54 other crystals with direct gaps over 1.2 eV, it missed the refractive index measured below the gap by 3% on average."}, "notes": ["In a magnet one shift for all transitions is crude, and those within an ion's own shell, which colour many such crystals, are missing. If p, d or f levels of Re form a band edge, spin–orbit coupling mixes them, which can brighten a weak or forbidden transition, though not one that parity forbids, and can shrink the spread between polarisations.", "The onsets share the error of HSE06's gap. In our tests on 44 magnetic insulators of 3d metals, HSE06 missed the measured gap, mostly an edge of absorption, by 0.7 eV on average, and was usually too wide.", "The remaining notes are on the crystal's structure and ground state.", "In our tests on oxides, the gap in r²SCAN with a U missed measured ones by 0.5 eV on average, and was about as often too wide as too narrow.", "r²SCAN+U can choose the wrong magnetic order, or give one to a crystal that really has none.", "With a U, an order of the d orbitals can distort a crystal far more than it really does."], "caution": "Some of these results are doubtful; see the notes after them.", "values": {"refractive_index_at_long_wavelengths": 2.45, "electronic_permittivity": 5.99, "refractive_index_at_589_nm": 2.16, "refractive_index_at_589_nm_by_polarisation": {"along b": 1.9, "at 13° from c": 2.05, "at 33° from a": 2.49}, "birefringence_at_long_wavelengths": 0.181, "birefringence_at_589_nm": 0.586, "abbe_number": null, "onset_of_direct_absorption_at_1_per_μm_eV": 1.38, "onset_above_band_gap_eV": 0.17, "onset_of_direct_absorption_at_10_per_μm_eV": 1.47, "direct_absorption_at_589_nm_per_μm": 1.5, "efficiency_of_an_ideal_solar_cell_0.5_μm_thick_by_direct_absorption_percent": 23.3}, "structure": {"cell": {"a": 9.86, "b": 5.77, "c": 9.874, "beta": 110.03}, "sites": [["Ba", "4i", 0.1301, 0, 0.3929], ["Ba", "4i", 0.2919, 0, 0.875], ["Fe", "2a", 0, 0, 0], ["Re", "4i", 0.4184, 0, 0.2588], ["O", "4i", 0.2137, 0, 0.1305], ["O", "4i", 0.3906, 0, 0.6362], ["O", "8j", 0.0486, 0.2681, 0.867], ["O", "8j", 0.1276, 0.268, 0.6376]], "relaxed_in": "r²SCAN+U (U = 2.5 eV on Fe)", "starting_structure": "a guess, made by putting other elements into another crystal's structure, and relaxing or resizing it with learned potentials"}, "ground_state": {"method": "r²SCAN+U", "program": "dft", "energy_above_hull_meV_per_atom": 0, "magnetic_order": "antiferromagnetic"}, "notes_on_the_results": {"notes": ["Every transition is moved up by 0.36 eV, which makes the least direct gap 1.23 eV, as in HSE06. The band gap in HSE06 is 1.21 eV, and without phonons nothing is absorbed between the two.", "The transition across r²SCAN+U's least direct gap is forbidden or nearly so: its Kane energy 2|p|²/m is under 0.01 eV. The first transition at that point whose mean Kane energy is 1 eV or more lies 3.03 eV higher.", "Some polarisation reaches 1 per μm at 1.27 eV, but from 2.13 to 2.63 eV none does, and only at 2.72 eV do they all. The first polarisation lies at 38° from b and the last nearly perpendicular to the ab plane, 55° apart. In between, the strongest absorption falls back to 0.00 per μm, at 2.28 eV.", "Up to 8 eV, the mean ε₂, smoothed by 0.1 eV, has peaks of 2.6 at 1.6 eV and 8.7 at 4.4 eV.", "Light of 589 nm lies above the direct gap, so the index there is the real part of a complex one, which we haven't tested and which can change fast with the wavelength. The mean index rises by 0.3817 from 656 to 486 nm, for an Abbe number of 3.1, which doesn't count, since the crystal absorbs at or near those wavelengths.", "Sunlight (AM1.5G) offers 39.6 mA/cm² above the band gap of 1.21 eV, of which a film 500 nm thick on a mirror, with no reflection at its front, absorbs 28.0. With only the radiative loss of a perfect absorber with that gap, a film's efficiency would be 23.3%.", "A weaker band lies below the main absorption, and the onset at 1 per μm may be either's.", "The remaining notes are on the crystal's structure and ground state.", "The crystal's relaxation began in space group R-3m with 19 atoms in the primitive cell, and didn't keep that symmetry."]}, "run_times": {"this_property": ["HSE06 single point with band energies, 2 runs (38 atoms, 18 k-points, bands at 9 k-points, spin-polarised): 88 s to 1.7 min each on 32 vCPUs.", "PBEsol+U single point, 2 runs (38 atoms, 8 k-points, spin-polarised): 13 to 30 s each on 4 vCPUs (AMD EPYC).", "PBEsol+U search for the lowest filling of the orbitals (38 atoms, 8 k-points, spin-polarised, light settings): 67 s on 4 vCPUs (AMD EPYC).", "r²SCAN+U single point with independent-particle optics (38 atoms, 96 k-points, 341 bands, k·p interpolation between the k-points, spin-polarised): 7.0 min on 16 vCPUs (Intel Xeon).", "r²SCAN+U single point with independent-particle optics (38 atoms, 96 k-points, 1 k-point for the optics, 119 empty bands, spin-polarised): 6.3 min on 16 vCPUs (Intel Xeon).", "Together these used 5.4 vCPU-hours."]}}